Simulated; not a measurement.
{"formula": "SnO", "space_group": "P4/nmm", "property": "dilute substitutional solute", "of": {"solute": "Nb", "on_the_site_of": "Sn"}, "method": {"name": "r²SCAN+rVV10 supercell, relaxed in a fixed cell and corrected for its strain", "program": "dft", "known_error": "In pure non-magnetic metals, plain r²SCAN missed 22 measured heats of solution by 0.13 eV on average and up to 0.5, 32 changes of volume by 0.6 Å³ and up to 3.8, with transition metals' the worst, and 18 bindings with a vacancy by 0.07 eV and up to 0.2, and all three heats at saturation were 0.3 to 0.7 eV too high; no compound was checked."}, "notes": ["One atom of Nb took the place of one of Sn in a supercell of 64 atoms that repeats every 10.7 Å, and the atoms were relaxed in the fixed cell.", "No site between the atoms was calculated. Each relaxation kept its starting symmetry, so a lower form with less would have been missed. Zero-point motion and the entropy of vibrations are left out.", "The values leave out spin–orbit coupling."], "caution": "Some of these results are doubtful; see the notes after them.", "values": {"replaces": "Sn", "heat_of_solution_from_its_element_eV": 0.42, "chemical_potential_of_the_replaced_atom_for_that_heat_from_its_element_eV": 0.0, "heat_of_solution_at_saturation_eV": 3.49, "change_of_volume_Å3_per_solute_atom": -7.2, "strongest_binding_with_a_neighbouring_vacancy_eV": 1.78, "that_vacancy_is_of": "Sn"}, "structure": {"origin_choice": 2, "cell": {"a": 3.794, "c": 4.767}, "sites": [["Sn", "2c", 0.25, 0.25, 0.2403], ["O", "2a", 0.75, 0.25, 0]], "relaxed_in": "r²SCAN+rVV10", "starting_structure": "a measured one from the Crystallography Open Database"}, "ground_state": {"method": "r²SCAN+rVV10", "program": "dft", "energy_above_hull_meV_per_atom": 39, "magnetic_order": "none"}, "notes_on_the_results": {"notes": ["Its heat of solution on Sn is 0.42 eV, counted from bcc Nb (space group Im-3m). That is for the growth of the host that favours the solute most, with a chemical potential, counted from the element at 0 K, of 0.00 eV for Sn, in equilibrium with solid SnO₂ from the Materials Project. At saturation the heat on Sn is 3.49 eV, with chemical potentials, counted from the elements at 0 K, of −3.08 eV for Nb and 0.00 eV for Sn, in equilibrium with elemental Sn and solid SnNb₂O₆ from the Materials Project. The higher that is, the less dissolves there. The other elements' sites weren't calculated, and may be cheaper. The host lies 39 meV per atom above its competing phases, which set the chemical potentials. Its own atoms' are on average that much higher, and one element's may be several times that, which would shift the heats.", "Relaxing moves the nearest atoms: 4 O by 0.07 Å inwards on average. By the cell's stress and the host's bulk modulus, each atom of Nb would shrink the crystal by 7.2 Å³, or 42% of a mean atom's volume. The Nb has next to no moment.", "Its binding energy with a vacancy of Sn at 3.53 Å is 1.78 eV, so they attract. There the Nb, which is on Sn, moves 0.32 Å towards the empty site. With other neighbours it is 1.50 eV for Sn at 3.79 Å, 0.97 eV for Sn at 3.65 Å and −0.53 eV for O at 2.22 Å. Each is counted from the solute and the vacancy in cells of their own, with every cell corrected for its strain. A lone vacancy takes 1.37 eV on O and 1.63 eV on Sn, in the growth for which the heat of solution is given.", "Only the neutral solute was calculated. The host's bands only touch or overlap slightly, so the real crystal may have a gap, and a charged solute may then cost less.", "The remaining notes are on the crystal's structure and ground state.", "Only estimates put some other structures of this formula higher, so one may still be lower. They rest partly on a stored DFT result in the DFT code's r²SCAN+rVV10, and partly on structures that a learned potential relaxed, and DFT didn't.", "The ground state's bands, in r²SCAN+rVV10, touch or overlap only slightly, and that functional can close a real gap."]}, "run_times": {"this_property": ["Choice of a supercell: 3 s on 16 vCPUs (AMD EPYC).", "r²SCAN+rVV10 single point, 3 runs (4 atoms, 576 k-points): 5 s each on 4 vCPUs, summing to 15 s.", "r²SCAN+rVV10 single point, 15 runs: from 34 s (63 atoms, 16 k-points, spin-polarised) to 3.2 min (63 atoms, 36 k-points, spin-polarised) on 16 vCPUs (AMD EPYC), summing to 21 min.", "r²SCAN+rVV10 relaxation in a fixed cell, 18 runs (16 k-points): from 28 s (64 atoms, 4 steps) to 2.5 min (63 atoms, spin-polarised, 8 steps) on 16 vCPUs (AMD EPYC), summing to 21 min.", "Together these used 11 vCPU-hours.", "Its runs, timed or not, include those on the perfect crystal, but not any shared ones behind its elements' energies and its competing phases."]}}